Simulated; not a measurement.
{"formula": "Sr4Cu3Au", "space_group": "Pmm2", "property": "relaxed structure and formation energy", "method": {"name": "r²SCAN", "program": "dft", "known_error": "On alloys and other crystals with few anions or none in our tests, it missed measured formation enthalpies by 0.05 eV per atom and volumes by 1.5% on average. Its competing phases and elements may have used any of our builds. Put on one zero, their energies agreed within 0.13 meV per atom in nine of ten, but about one magnetic run in fifty ended in another state."}, "notes": ["A learned potential took the relaxation's first steps, and DFT finished it. No distortion of lower symmetry was looked for, except any that an order of spins or orbitals brings, so the crystal may be unstable against one.", "The values with spin–orbit coupling rest on a further run, with no atom moved. All the others leave it out.", "The hull is built from a list of measured and predicted phases of these elements, in the same method. Most of those were relaxed by a learned potential and then loosely by DFT, which in a few left the potential's cell as it was.", "In our tests the cohesive energies of 22 transition metals missed by 0.4 eV per atom on average, and a compound carries its elements' errors in proportion.", "The states at the Fermi level are averaged over about 0.1 eV.", "A label such as Sr1 counts that element's sites, in the structure's order.", "The formation energy is relative to fcc Sr (ferromagnetic in r²SCAN, unlike the real metal; the moments lower that metal by about 8 meV per Sr atom), fcc Cu and fcc Au.", "Our list of phases has no other structure of this formula, so none was compared."], "values": {"formation_energy_eV_per_atom": -0.234, "energy_above_hull_meV_per_atom": 33, "cohesive_energy_eV_per_atom": 3.02, "band_gap_eV": 0.0, "states_at_fermi_level_per_eV_per_atom": 0.58, "unenhanced_sommerfeld_coefficient_mJ_per_K2_per_mol_of_atoms": 1.36, "density_g_per_cm3": 5.37, "volume_Å3_per_atom": 28.54, "magnetic_order": "none", "formation_energy_with_spin_orbit_eV_per_atom": -0.239, "band_gap_with_spin_orbit_eV": 0.0, "states_at_fermi_level_with_spin_orbit_per_eV_per_atom": 0.57, "dimensions_of_bonding": 3, "is_polar": true, "nearest_neighbours_Å": {"Cu–Cu": 2.51, "Cu–Au": 2.65, "Sr–Cu": 3.11, "Sr–Au": 3.24}, "neighbours": {"Sr1": "3 Cu (2 at 3.22 and 1 at 3.54 Å), 4 Au at 3.28 Å and 6 Sr (2 at 3.94 and 4 at 4.03 Å)", "Sr2": "7 Cu (2 at 3.11, 4 at 3.31 and 1 at 3.46 Å) and 6 Sr (2 at 3.90 and 4 at 4.04 Å)", "Sr3": "2 Au at 3.24 Å, 5 Cu (4 at 3.28 and 1 at 3.56 Å) and 6 Sr (2 at 3.94 and 4 at 4.04 Å)", "Sr4": "6 Cu (2 at 3.12 and 4 at 3.32 Å), 1 Au at 3.40 Å and 6 Sr (2 at 3.90 and 4 at 4.03 Å)", "Cu1 and Cu3": "2 Cu at 2.51 Å (126° apart) and 7 Sr at 3.11 to 3.56 Å", "Cu2": "2 Au at 2.65 Å (115° apart) and 7 Sr (2 at 3.22, 4 at 3.28 and 1 at 3.46 Å)", "Au": "2 Cu at 2.65 Å (115° apart) and 7 Sr (2 at 3.24, 4 at 3.28 and 1 at 3.40 Å)"}, "lowest_mixture_of_other_formulas": [{"formula": "SrCu", "space_group": "P6_3/mmc", "share_of_atoms": 0.562, "formation_energy_eV_per_atom": -0.076, "structure_is_from": "the Materials Project"}, {"formula": "Sr3Au2", "space_group": "R-3", "share_of_atoms": 0.312, "formation_energy_eV_per_atom": -0.693, "structure_is_from": "the Materials Project"}, {"formula": "SrCu3", "space_group": "R-3m", "share_of_atoms": 0.125, "formation_energy_eV_per_atom": -0.062, "structure_is_from": "OQMD"}], "energy_above_that_mixture_meV_per_atom": 33}, "structure": {"cell": {"a": 4.456, "b": 4.458, "c": 11.491}, "sites": [["Sr", "1a", 0, 0, 0], ["Sr", "1b", 0, 0.5, 0.4974], ["Sr", "1c", 0.5, 0, 0.7177], ["Sr", "1d", 0.5, 0.5, 0.2186], ["Cu", "1a", 0, 0, 0.3084], ["Cu", "1b", 0, 0.5, 0.7982], ["Cu", "1c", 0.5, 0, 0.4082], ["Au", "1d", 0.5, 0.5, 0.9224]], "relaxed_in": "r²SCAN", "before_relaxation": {"source": "a calculated one from the Alexandria database", "space_group": "Pmm2", "cell": {"a": 4.455, "b": 4.464, "c": 11.688}, "sites": [["Sr", "1a", 0, 0, 0], ["Sr", "1b", 0, 0.5, 0.4979], ["Sr", "1c", 0.5, 0, 0.7185], ["Sr", "1d", 0.5, 0.5, 0.2195], ["Cu", "1a", 0, 0, 0.3048], ["Cu", "1b", 0, 0.5, 0.7938], ["Cu", "1c", 0.5, 0, 0.4133], ["Au", "1d", 0.5, 0.5, 0.9256]]}}, "notes_on_the_results": {"notes": ["The relaxed crystal is itself among the listed phases, one from Alexandria.", "No lower state came from starting with parallel or opposed spins."]}, "run_times": {"relaxation_and_ground_state": ["The learned potential PET-MAD, first guess at the structure, which DFT may not use (8 atoms): 11 s on 4 vCPUs (AMD EPYC).", "r²SCAN single point, 13 runs (8 atoms): from 13 s (128 k-points, light settings) to 40 s (384 k-points) on 4 vCPUs (AMD EPYC), summing to 6.8 min.", "r²SCAN relaxation (8 atoms, 196 k-points, 4 steps): 14 s on 16 vCPUs (AMD EPYC).", "r²SCAN single point with band energies (8 atoms, 196 k-points, bands at 186 k-points): 17 s on 16 vCPUs (AMD EPYC).", "r²SCAN single point with density of states (8 atoms, 96 k-points, 768-point k-mesh for the density of states): 15 s on 16 vCPUs (AMD EPYC).", "r²SCAN+SOC single point with density of states (8 atoms, 96 k-points, 768-point k-mesh for the density of states): 47 s on 16 vCPUs (AMD EPYC).", "Together these used 53 vCPU-minutes."]}}